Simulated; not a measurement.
{"formula": "Y2NiGaGe5", "space_group": "Amm2", "property": "orbital make-up of the electronic states", "method": {"name": "r²SCAN, with Löwdin's projections of the states", "program": "our DFT code", "known_error": "In our tests on 61 crystals, our DFT code and VASP agreed within 0.05 eV on a centre and 1 point on a share nine times in ten, but another choice of orbitals often changes a share by 10 to 60% of itself, and typically moves a centre by 0.1 eV, or by 0.3 for an early metal's d and 0.7 for a metal's p."}, "notes": ["Our DFT code projects the states on free atoms' orbitals, made orthogonal by Löwdin's method, and our own script averages over energy, so counts and shares are approximate.", "A shell's centre is the mean energy of the middle 80% of its filled states, over all its element's atoms, and its marks are the means around their 10% and 90% points. Its count includes its share of the bonds, so a formally empty shell has one too.", "Energies are from the Fermi level, and states are counted down to −12 eV, or −17 for Y 4d, Ga 4s, Ga 4p, Ge 4s and Ge 4p. A shell may have gaps between its marks, so its centre is a mean and needn't be a level. Weight in a distant band can pull a mark far out, and the centre too.", "Densities of states are of both spins, and are converged to about 5%, except beside narrow peaks and in dips. Those at the Fermi level are averaged over about 0.1 eV, so beside a steep edge they take in its tail.", "The rest of the states lies in shells that aren't named, such as most elements' outer s, or in no orbital, as between the atoms. Most metals' empty p shells aren't projected on, so their neighbours' counts and shares take in part of that weight.", "The d shell of Y is wide enough to take in part of the neighbours' states, so its weight in the filled states and at the Fermi level can be too high."], "values": {"filled_shells": {"Y 4d": {"electrons_per_atom": 2.2, "centre_eV": -2.57, "lower_mark_eV": -8.1, "upper_mark_eV": -0.4}, "Ni 3d": {"electrons_per_atom": 8.9, "centre_eV": -2.13, "lower_mark_eV": -3.5, "upper_mark_eV": -0.9}, "Ga 4s": {"electrons_per_atom": 1.1, "centre_eV": -6.48, "lower_mark_eV": -10.3, "upper_mark_eV": -2.6}, "Ga 4p": {"electrons_per_atom": 2.1, "centre_eV": -3.72, "lower_mark_eV": -9.8, "upper_mark_eV": -0.6}, "Ge 4s": {"electrons_per_atom": 1.4, "centre_eV": -8.47, "lower_mark_eV": -11.1, "upper_mark_eV": -3.9}, "Ge 4p": {"electrons_per_atom": 2.7, "centre_eV": -3.01, "lower_mark_eV": -7.7, "upper_mark_eV": -0.7}}, "states_at_the_fermi_level_per_eV_per_atom": 0.36, "mean_states_per_eV_per_atom_in_ranges_from_the_fermi_level": {"−1.5 to 0 eV": 0.62, "−0.3 to 0 eV": 0.43, "0 to 0.3 eV": 0.26, "0 to 1.5 eV": 0.25}, "shares_at_the_fermi_level_percent": {"Ge 4p": 42, "Y 4d": 32, "Ni 3d": 12, "Ga 4p": 7, "Ge 4s": 3, "Ga 4s": 1, "the rest": 3}, "states_at_the_fermi_level_per_eV_per_atom_of_its_element": {"Y 4d": 0.52, "Ni 3d": 0.4, "Ga 4s": 0.028, "Ga 4p": 0.22, "Ge 4s": 0.016, "Ge 4p": 0.28}}, "structure": {"cell": {"a": 4.051, "b": 3.946, "c": 21.627}, "sites": [["Y", "2a", 0, 0, 0], ["Y", "2a", 0, 0, 0.3349], ["Ni", "2b", 0.5, 0, 0.5566], ["Ga", "2a", 0, 0, 0.616], ["Ge", "2a", 0, 0, 0.7297], ["Ge", "2b", 0.5, 0, 0.1125], ["Ge", "2b", 0.5, 0, 0.2287], ["Ge", "2b", 0.5, 0, 0.4511], ["Ge", "2b", 0.5, 0, 0.8792]], "relaxed_in": "r²SCAN", "starting_structure": "a calculated one, made by putting other elements into a structure from the Materials Project or the Crystallography Open Database and relaxing it with the learned potential PET-OMat"}, "ground_state": {"method": "r²SCAN", "program": "our DFT code", "energy_above_hull_meV_per_atom": 35, "magnetic_order": "none"}, "notes_on_the_results": {"notes": ["Within 1.5 eV of the Fermi level the density of states, per eV and atom and averaged over about 0.1 eV, is highest (0.87) at −1.45 eV. Within 1.5 eV of the Fermi level it is lowest (0.18) at +0.95 eV."]}, "run_times": {"this_property": ["Our DFT code, r²SCAN single point with density of states (9 atoms, 9×9×9 k-mesh, 4,624-point k-mesh for the density of states): 1.7 min on 16 vCPUs (AMD EPYC)."]}}